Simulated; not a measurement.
{"formula": "MgRuCuZn", "space_group": "Pmmm", "property": "plasma frequency and Fermi velocity", "method": {"name": "r²SCAN", "program": "The DFT code and BoltzTraP2 26.3.1", "known_error": "In our tests on 28 metals, its plasma frequencies missed the measured ones by 13% in the median and were mostly too high, most of all in the magnets Fe and FeSn, at 1.7 and 2.6 times the measured."}, "notes": ["BoltzTraP2 interpolated the bands from 588 irreducible k-points. The sums over the Fermi surface are at 300 K, without spin–orbit coupling. The plasma frequency is Drude's, unscreened. All electrons are taken to have one mean free path λ, which isn't calculated. Correlations that make electrons heavier are left out."], "structure": {"cell": {"a": 3.388, "b": 3.979, "c": 4.062}, "sites": [["Mg", "1a", 0, 0, 0], ["Ru", "1d", 0.5, 0, 0.5], ["Cu", "1f", 0.5, 0.5, 0], ["Zn", "1g", 0, 0.5, 0.5]], "relaxed_in": "r²SCAN", "starting_structure": "a calculated one from the Alexandria database"}, "values": {"plasma_frequency_eV": 4.67, "rms_fermi_velocity_1e5_m_per_s": 5.27, "resistivity_times_mean_free_path_1e-16_ohm_m2": 12.8, "lowest_plasma_frequency_eV": 3.34, "highest_plasma_frequency_eV": 5.6, "resistivity_times_mean_free_path_along_best_axis_1e-16_ohm_m2": 9.77, "resistivity_times_mean_free_path_along_worst_axis_1e-16_ohm_m2": 26.1}, "ground_state": {"method": "r²SCAN", "program": "dft", "energy_above_hull_meV_per_atom": 70, "magnetic_order": "none"}, "notes_on_the_results": {"notes": ["The plasma frequency is 5.60 eV along c, 4.79 along b and 3.34 along a, with a root mean square of 4.67. On their own k-mesh, these sums have 0.41 states per eV and atom at the Fermi level.", "The resistivity times λ is 9.77 × 10⁻¹⁶ Ω m² along c, 10.7 along b and 26.1 along a, with a harmonic mean of 12.8."]}, "run_times": {"this_property": ["r²SCAN single point with band energies, 3 runs (4 atoms, 784 k-points): from 13 s (bands at 230 k-points) to 21 s (bands at 320 k-points) on 4 vCPUs (Intel Xeon), summing to 51 s.", "BoltzTraP2, band interpolation and Boltzmann transport, 2 runs (4 atoms, 5 bands): 8 s (230 irreducible k-points) and 9 s (588 irreducible k-points) on 4 vCPUs (Intel Xeon).", "Together these used 4.5 vCPU-minutes."]}}